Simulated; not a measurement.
{"series": "Gases splitting across Si–O in amorphous SiO₂ of ordinary density, built by bond switching", "what_changes": "the gas", "about": "These values are gathered from the members' own records, and the series may have further members that aren't given here. A pair of members is compared in the methods that have both. The methods disagree on it if two put it in opposite orders, each by more than any stated margin, and it's otherwise too close to tell if one is within that margin. Signs are counted likewise. A percentage is null where the mean size is within the margin. Agreement between methods doesn't show that they're right.", "quantities": [{"quantity": "the lowest top over the free gas, in eV", "methods_and_checks": ["Plane-wave PAW DFT in VASP 6.6.1, at Γ, in periodic amorphous cells with no surface, which a learned potential quenched or annealed and DFT relaxed. The learned potential PET-MAD searched the bonds, and r²SCAN+rVV10 repeated a few. The other methods are single points at its structures. A molecule H–Y splits across a bond M–X, to give M–Y and X–H. It reacts, with no second one to help it, and energies have no zero-point term. A top is a path's highest saddle, and its barrier counts from the lowest minimum found before it, inside the film. A lowest value is among the few bonds that DFT repeated, and a typical one is a mean over about three near the potential's median. Energies over the free gas include the strain of making room in a cell of fixed volume, which a surface would spare, and which can outweigh the bonds' own energies in a dense film or for a large molecule. At a metal, Y usually ends among several cations, of which M is only one and needn't be the nearest, so a film's different bonds can give much the same products. In a silicate X may have no second Si, so that the reaction there cuts no bridge between two Si. These reactions missed our thin check against measurements: the lowest energies of reaction were about 1.1 eV (530%) too low, the measured ones lay between our lowest and typical ones, and one of three orders was wrong. In small molecules all four functionals put such tops about 0.2 eV (15%) under CCSD(T)'s, so their agreement doesn't bound the error. A typical value is also unsure by about 0.2 eV (11 to 27%), from the choice of bonds. In films with a metal, a harder search moved values by up to 0.4 eV (about half their size), and a large molecule's typical ones by far more."], "members": [{"member": "H₂", "note": "M and X stay bonded.", "r²SCAN+rVV10": 1.85, "r²SCAN": 1.95, "rev-vdW-DF2": 1.83, "PBE0-D3(BJ)": 1.81}, {"member": "NH₃", "r²SCAN+rVV10": 0.49, "r²SCAN": 0.72, "rev-vdW-DF2": 0.42, "PBE0-D3(BJ)": 0.52}, {"member": "H₂O", "note": "M and X stay bonded.", "r²SCAN+rVV10": 0.28, "r²SCAN": 0.48, "rev-vdW-DF2": 0.33, "PBE0-D3(BJ)": 0.38}, {"member": "HF", "note": "M and X stay bonded.", "r²SCAN+rVV10": 0.11, "r²SCAN": 0.26, "rev-vdW-DF2": 0.19, "PBE0-D3(BJ)": 0.27}, {"member": "HCl", "note": "M and X stay bonded.", "r²SCAN+rVV10": 0.47, "r²SCAN": 0.77, "rev-vdW-DF2": 0.54, "PBE0-D3(BJ)": 0.54}, {"member": "HBr", "note": "M and X stay bonded.", "r²SCAN+rVV10": 0.58, "r²SCAN": 0.94, "rev-vdW-DF2": 0.68, "PBE0-D3(BJ)": 0.59}], "agreement": {"margin": 0.1, "all methods": {"on_each_member's_sign": {"agree": 6, "disagree": 0}, "on_each_pair's_order": {"agree": 11, "disagree": 0, "too_close_to_tell": 4}}, "r²SCAN against r²SCAN+rVV10": {"on_each_member's_sign": {"agree": 6, "disagree": 0}, "on_each_pair's_order": {"agree": 13, "disagree": 0, "too_close_to_tell": 2}, "mean_difference": 0.223, "mean_absolute_difference_as_percent_of_the_mean_size": 35.4, "mean_absolute_difference_in_changes_between_members_as_percent_of_their_mean_size": 18.5}, "rev-vdW-DF2 against r²SCAN+rVV10": {"on_each_member's_sign": {"agree": 6, "disagree": 0}, "on_each_pair's_order": {"agree": 12, "disagree": 0, "too_close_to_tell": 3}, "mean_difference": 0.035, "mean_absolute_difference_as_percent_of_the_mean_size": 10.3, "mean_absolute_difference_in_changes_between_members_as_percent_of_their_mean_size": 12.2}, "PBE0-D3(BJ) against r²SCAN+rVV10": {"on_each_member's_sign": {"agree": 6, "disagree": 0}, "on_each_pair's_order": {"agree": 12, "disagree": 0, "too_close_to_tell": 3}, "mean_difference": 0.055, "mean_absolute_difference_as_percent_of_the_mean_size": 10.8, "mean_absolute_difference_in_changes_between_members_as_percent_of_their_mean_size": 13.6}}}, {"quantity": "the barrier at the bond with the lowest top, in eV", "methods_and_checks": ["Plane-wave PAW DFT in VASP 6.6.1, at Γ, in periodic amorphous cells with no surface, which a learned potential quenched or annealed and DFT relaxed. The learned potential PET-MAD searched the bonds, and r²SCAN+rVV10 repeated a few. The other methods are single points at its structures. A molecule H–Y splits across a bond M–X, to give M–Y and X–H. It reacts, with no second one to help it, and energies have no zero-point term. A top is a path's highest saddle, and its barrier counts from the lowest minimum found before it, inside the film. A lowest value is among the few bonds that DFT repeated, and a typical one is a mean over about three near the potential's median. Energies over the free gas include the strain of making room in a cell of fixed volume, which a surface would spare, and which can outweigh the bonds' own energies in a dense film or for a large molecule. At a metal, Y usually ends among several cations, of which M is only one and needn't be the nearest, so a film's different bonds can give much the same products. In a silicate X may have no second Si, so that the reaction there cuts no bridge between two Si. These reactions missed our thin check against measurements: the lowest energies of reaction were about 1.1 eV (530%) too low, the measured ones lay between our lowest and typical ones, and one of three orders was wrong. In small molecules all four functionals put such tops about 0.2 eV (15%) under CCSD(T)'s, so their agreement doesn't bound the error. A typical value is also unsure by about 0.2 eV (11 to 27%), from the choice of bonds. In films with a metal, a harder search moved values by up to 0.4 eV (about half their size), and a large molecule's typical ones by far more."], "members": [{"member": "H₂", "note": "M and X stay bonded.", "r²SCAN+rVV10": 1.97, "r²SCAN": 1.98, "rev-vdW-DF2": 1.93, "PBE0-D3(BJ)": 1.94}, {"member": "NH₃", "r²SCAN+rVV10": 1.04, "r²SCAN": 1.05, "rev-vdW-DF2": 0.95, "PBE0-D3(BJ)": 1.05}, {"member": "H₂O", "note": "M and X stay bonded.", "r²SCAN+rVV10": 0.89, "r²SCAN": 0.89, "rev-vdW-DF2": 0.84, "PBE0-D3(BJ)": 0.91}, {"member": "HF", "note": "M and X stay bonded.", "r²SCAN+rVV10": 0.62, "r²SCAN": 0.62, "rev-vdW-DF2": 0.57, "PBE0-D3(BJ)": 0.65}, {"member": "HCl", "note": "M and X stay bonded.", "r²SCAN+rVV10": 0.6, "r²SCAN": 0.6, "rev-vdW-DF2": 0.53, "PBE0-D3(BJ)": 0.62}, {"member": "HBr", "note": "M and X stay bonded.", "r²SCAN+rVV10": 0.44, "r²SCAN": 0.44, "rev-vdW-DF2": 0.39, "PBE0-D3(BJ)": 0.45}], "agreement": {"margin": 0.1, "all methods": {"on_each_member's_sign": {"agree": 6, "disagree": 0}, "on_each_pair's_order": {"agree": 14, "disagree": 0, "too_close_to_tell": 1}}, "r²SCAN against r²SCAN+rVV10": {"on_each_member's_sign": {"agree": 6, "disagree": 0}, "on_each_pair's_order": {"agree": 14, "disagree": 0, "too_close_to_tell": 1}, "mean_difference": 0.00333, "mean_absolute_difference_as_percent_of_the_mean_size": 0.4, "mean_absolute_difference_in_changes_between_members_as_percent_of_their_mean_size": 0.9}, "rev-vdW-DF2 against r²SCAN+rVV10": {"on_each_member's_sign": {"agree": 6, "disagree": 0}, "on_each_pair's_order": {"agree": 14, "disagree": 0, "too_close_to_tell": 1}, "mean_difference": -0.0583, "mean_absolute_difference_as_percent_of_the_mean_size": 6.3, "mean_absolute_difference_in_changes_between_members_as_percent_of_their_mean_size": 3.4}, "PBE0-D3(BJ) against r²SCAN+rVV10": {"on_each_member's_sign": {"agree": 6, "disagree": 0}, "on_each_pair's_order": {"agree": 14, "disagree": 0, "too_close_to_tell": 1}, "mean_difference": 0.01, "mean_absolute_difference_as_percent_of_the_mean_size": 2.2, "mean_absolute_difference_in_changes_between_members_as_percent_of_their_mean_size": 3.7}}}, {"quantity": "the lowest energy of reaction, in eV", "methods_and_checks": ["Plane-wave PAW DFT in VASP 6.6.1, at Γ, in periodic amorphous cells with no surface, which a learned potential quenched or annealed and DFT relaxed. The learned potential PET-MAD searched the bonds, and r²SCAN+rVV10 repeated a few. The other methods are single points at its structures. A molecule H–Y splits across a bond M–X, to give M–Y and X–H. It reacts, with no second one to help it, and energies have no zero-point term. A top is a path's highest saddle, and its barrier counts from the lowest minimum found before it, inside the film. A lowest value is among the few bonds that DFT repeated, and a typical one is a mean over about three near the potential's median. Energies over the free gas include the strain of making room in a cell of fixed volume, which a surface would spare, and which can outweigh the bonds' own energies in a dense film or for a large molecule. At a metal, Y usually ends among several cations, of which M is only one and needn't be the nearest, so a film's different bonds can give much the same products. In a silicate X may have no second Si, so that the reaction there cuts no bridge between two Si. These reactions missed our thin check against measurements: the lowest energies of reaction were about 1.1 eV (530%) too low, the measured ones lay between our lowest and typical ones, and one of three orders was wrong. In small molecules all four functionals put such tops about 0.2 eV (15%) under CCSD(T)'s, so their agreement doesn't bound the error. A typical value is also unsure by about 0.2 eV (11 to 27%), from the choice of bonds. In films with a metal, a harder search moved values by up to 0.4 eV (about half their size), and a large molecule's typical ones by far more."], "members": [{"member": "H₂", "r²SCAN+rVV10": 0.23, "r²SCAN": 0.31, "rev-vdW-DF2": 0.32, "PBE0-D3(BJ)": 0.12}, {"member": "NH₃", "r²SCAN+rVV10": -0.44, "r²SCAN": -0.22, "rev-vdW-DF2": -0.25, "PBE0-D3(BJ)": -0.46}, {"member": "H₂O", "r²SCAN+rVV10": -0.96, "r²SCAN": -0.78, "rev-vdW-DF2": -0.74, "PBE0-D3(BJ)": -0.88}, {"member": "HF", "r²SCAN+rVV10": -1.28, "r²SCAN": -1.15, "rev-vdW-DF2": -1.01, "PBE0-D3(BJ)": -1.15}, {"member": "HCl", "r²SCAN+rVV10": -0.23, "r²SCAN": 0.04, "rev-vdW-DF2": 0.0, "PBE0-D3(BJ)": -0.2}, {"member": "HBr", "r²SCAN+rVV10": -0.12, "r²SCAN": 0.17, "rev-vdW-DF2": 0.03, "PBE0-D3(BJ)": -0.2}], "agreement": {"margin": 0.1, "all methods": {"on_each_member's_sign": {"agree": 4, "disagree": 1, "too_close_to_tell": 1}, "on_each_pair's_order": {"agree": 14, "disagree": 0, "too_close_to_tell": 1}}, "r²SCAN against r²SCAN+rVV10": {"on_each_member's_sign": {"agree": 4, "disagree": 1, "too_close_to_tell": 1}, "on_each_pair's_order": {"agree": 15, "disagree": 0}, "mean_difference": 0.195, "mean_absolute_difference_as_percent_of_the_mean_size": 35.9, "mean_absolute_difference_in_changes_between_members_as_percent_of_their_mean_size": 14.7}, "rev-vdW-DF2 against r²SCAN+rVV10": {"on_each_member's_sign": {"agree": 4, "disagree": 0, "too_close_to_tell": 2}, "on_each_pair's_order": {"agree": 14, "disagree": 0, "too_close_to_tell": 1}, "mean_difference": 0.192, "mean_absolute_difference_as_percent_of_the_mean_size": 35.3, "mean_absolute_difference_in_changes_between_members_as_percent_of_their_mean_size": 11.4}, "PBE0-D3(BJ) against r²SCAN+rVV10": {"on_each_member's_sign": {"agree": 6, "disagree": 0}, "on_each_pair's_order": {"agree": 14, "disagree": 0, "too_close_to_tell": 1}, "mean_difference": 0.005, "mean_absolute_difference_as_percent_of_the_mean_size": 13.8, "mean_absolute_difference_in_changes_between_members_as_percent_of_their_mean_size": 16.8}}}, {"quantity": "a typical top over the free gas, in eV", "methods_and_checks": ["Plane-wave PAW DFT in VASP 6.6.1, at Γ, in periodic amorphous cells with no surface, which a learned potential quenched or annealed and DFT relaxed. The learned potential PET-MAD searched the bonds, and r²SCAN+rVV10 repeated a few. The other methods are single points at its structures. A molecule H–Y splits across a bond M–X, to give M–Y and X–H. It reacts, with no second one to help it, and energies have no zero-point term. A top is a path's highest saddle, and its barrier counts from the lowest minimum found before it, inside the film. A lowest value is among the few bonds that DFT repeated, and a typical one is a mean over about three near the potential's median. Energies over the free gas include the strain of making room in a cell of fixed volume, which a surface would spare, and which can outweigh the bonds' own energies in a dense film or for a large molecule. At a metal, Y usually ends among several cations, of which M is only one and needn't be the nearest, so a film's different bonds can give much the same products. In a silicate X may have no second Si, so that the reaction there cuts no bridge between two Si. These reactions missed our thin check against measurements: the lowest energies of reaction were about 1.1 eV (530%) too low, the measured ones lay between our lowest and typical ones, and one of three orders was wrong. In small molecules all four functionals put such tops about 0.2 eV (15%) under CCSD(T)'s, so their agreement doesn't bound the error. A typical value is also unsure by about 0.2 eV (11 to 27%), from the choice of bonds. In films with a metal, a harder search moved values by up to 0.4 eV (about half their size), and a large molecule's typical ones by far more."], "members": [{"member": "H₂", "note": "It's over 3 bonds.", "r²SCAN+rVV10": 2.68, "r²SCAN": 2.78, "rev-vdW-DF2": 2.62, "PBE0-D3(BJ)": 2.63}, {"member": "NH₃", "note": "It's over 3 bonds. M and X stay bonded at 1 of them.", "r²SCAN+rVV10": 1.85, "r²SCAN": 2.11, "rev-vdW-DF2": 1.8, "PBE0-D3(BJ)": 1.88}, {"member": "H₂O", "note": "It's over 3 bonds. M and X stay bonded at 1 of them. A doubt at one of them: The path's own end is only 0.12 eV under its top, so the way on to the products' lowest form may pass higher.", "r²SCAN+rVV10": 1.53, "r²SCAN": 1.75, "rev-vdW-DF2": 1.49, "PBE0-D3(BJ)": 1.66}, {"member": "HF", "note": "It's over 3 bonds.", "r²SCAN+rVV10": 1.12, "r²SCAN": 1.28, "rev-vdW-DF2": 1.14, "PBE0-D3(BJ)": 1.29}, {"member": "HCl", "note": "It's over 3 bonds. M and X stay bonded at 2 of them.", "r²SCAN+rVV10": 1.79, "r²SCAN": 2.08, "rev-vdW-DF2": 1.82, "PBE0-D3(BJ)": 1.83}, {"member": "HBr", "note": "It's over 3 bonds. M and X stay bonded at 3 of them. A doubt at one of them: The path's stretches weren't all joined by saddles' own descents, so it may have a further hump.", "r²SCAN+rVV10": 1.97, "r²SCAN": 2.33, "rev-vdW-DF2": 2.04, "PBE0-D3(BJ)": 1.97}], "agreement": {"margin": 0.1, "all methods": {"on_each_member's_sign": {"agree": 6, "disagree": 0}, "on_each_pair's_order": {"agree": 13, "disagree": 0, "too_close_to_tell": 2}}, "r²SCAN against r²SCAN+rVV10": {"on_each_member's_sign": {"agree": 6, "disagree": 0}, "on_each_pair's_order": {"agree": 14, "disagree": 0, "too_close_to_tell": 1}, "mean_difference": 0.232, "mean_absolute_difference_as_percent_of_the_mean_size": 12.7, "mean_absolute_difference_in_changes_between_members_as_percent_of_their_mean_size": 18.8}, "rev-vdW-DF2 against r²SCAN+rVV10": {"on_each_member's_sign": {"agree": 6, "disagree": 0}, "on_each_pair's_order": {"agree": 14, "disagree": 0, "too_close_to_tell": 1}, "mean_difference": -0.005, "mean_absolute_difference_as_percent_of_the_mean_size": 2.5, "mean_absolute_difference_in_changes_between_members_as_percent_of_their_mean_size": 10.3}, "PBE0-D3(BJ) against r²SCAN+rVV10": {"on_each_member's_sign": {"agree": 6, "disagree": 0}, "on_each_pair's_order": {"agree": 13, "disagree": 0, "too_close_to_tell": 2}, "mean_difference": 0.0533, "mean_absolute_difference_as_percent_of_the_mean_size": 3.8, "mean_absolute_difference_in_changes_between_members_as_percent_of_their_mean_size": 16.3}}}, {"quantity": "a typical barrier, in eV", "methods_and_checks": ["Plane-wave PAW DFT in VASP 6.6.1, at Γ, in periodic amorphous cells with no surface, which a learned potential quenched or annealed and DFT relaxed. The learned potential PET-MAD searched the bonds, and r²SCAN+rVV10 repeated a few. The other methods are single points at its structures. A molecule H–Y splits across a bond M–X, to give M–Y and X–H. It reacts, with no second one to help it, and energies have no zero-point term. A top is a path's highest saddle, and its barrier counts from the lowest minimum found before it, inside the film. A lowest value is among the few bonds that DFT repeated, and a typical one is a mean over about three near the potential's median. Energies over the free gas include the strain of making room in a cell of fixed volume, which a surface would spare, and which can outweigh the bonds' own energies in a dense film or for a large molecule. At a metal, Y usually ends among several cations, of which M is only one and needn't be the nearest, so a film's different bonds can give much the same products. In a silicate X may have no second Si, so that the reaction there cuts no bridge between two Si. These reactions missed our thin check against measurements: the lowest energies of reaction were about 1.1 eV (530%) too low, the measured ones lay between our lowest and typical ones, and one of three orders was wrong. In small molecules all four functionals put such tops about 0.2 eV (15%) under CCSD(T)'s, so their agreement doesn't bound the error. A typical value is also unsure by about 0.2 eV (11 to 27%), from the choice of bonds. In films with a metal, a harder search moved values by up to 0.4 eV (about half their size), and a large molecule's typical ones by far more."], "members": [{"member": "H₂", "note": "It's over 3 bonds.", "r²SCAN+rVV10": 2.7, "r²SCAN": 2.71, "rev-vdW-DF2": 2.61, "PBE0-D3(BJ)": 2.67}, {"member": "NH₃", "note": "It's over 3 bonds. M and X stay bonded at 1 of them.", "r²SCAN+rVV10": 2.07, "r²SCAN": 2.08, "rev-vdW-DF2": 1.9, "PBE0-D3(BJ)": 2.05}, {"member": "H₂O", "note": "It's over 3 bonds. M and X stay bonded at 1 of them. A doubt at one of them: The path's own end is only 0.12 eV under its top, so the way on to the products' lowest form may pass higher.", "r²SCAN+rVV10": 1.99, "r²SCAN": 2.01, "rev-vdW-DF2": 1.84, "PBE0-D3(BJ)": 2.02}, {"member": "HF", "note": "It's over 3 bonds.", "r²SCAN+rVV10": 1.53, "r²SCAN": 1.54, "rev-vdW-DF2": 1.44, "PBE0-D3(BJ)": 1.57}, {"member": "HCl", "note": "It's over 3 bonds. M and X stay bonded at 2 of them.", "r²SCAN+rVV10": 1.82, "r²SCAN": 1.84, "rev-vdW-DF2": 1.76, "PBE0-D3(BJ)": 1.82}, {"member": "HBr", "note": "It's over 3 bonds. M and X stay bonded at 3 of them. A doubt at one of them: The path's stretches weren't all joined by saddles' own descents, so it may have a further hump.", "r²SCAN+rVV10": 1.46, "r²SCAN": 1.47, "rev-vdW-DF2": 1.42, "PBE0-D3(BJ)": 1.46}], "agreement": {"margin": 0.1, "all methods": {"on_each_member's_sign": {"agree": 6, "disagree": 0}, "on_each_pair's_order": {"agree": 12, "disagree": 0, "too_close_to_tell": 3}}, "r²SCAN against r²SCAN+rVV10": {"on_each_member's_sign": {"agree": 6, "disagree": 0}, "on_each_pair's_order": {"agree": 13, "disagree": 0, "too_close_to_tell": 2}, "mean_difference": 0.0133, "mean_absolute_difference_as_percent_of_the_mean_size": 0.7, "mean_absolute_difference_in_changes_between_members_as_percent_of_their_mean_size": 1.0}, "rev-vdW-DF2 against r²SCAN+rVV10": {"on_each_member's_sign": {"agree": 6, "disagree": 0}, "on_each_pair's_order": {"agree": 12, "disagree": 0, "too_close_to_tell": 3}, "mean_difference": -0.1, "mean_absolute_difference_as_percent_of_the_mean_size": 5.2, "mean_absolute_difference_in_changes_between_members_as_percent_of_their_mean_size": 11.5}, "PBE0-D3(BJ) against r²SCAN+rVV10": {"on_each_member's_sign": {"agree": 6, "disagree": 0}, "on_each_pair's_order": {"agree": 13, "disagree": 0, "too_close_to_tell": 2}, "mean_difference": 0.00333, "mean_absolute_difference_as_percent_of_the_mean_size": 1.0, "mean_absolute_difference_in_changes_between_members_as_percent_of_their_mean_size": 6.3}}}, {"quantity": "a typical energy of reaction, in eV", "methods_and_checks": ["Plane-wave PAW DFT in VASP 6.6.1, at Γ, in periodic amorphous cells with no surface, which a learned potential quenched or annealed and DFT relaxed. The learned potential PET-MAD searched the bonds, and r²SCAN+rVV10 repeated a few. The other methods are single points at its structures. A molecule H–Y splits across a bond M–X, to give M–Y and X–H. It reacts, with no second one to help it, and energies have no zero-point term. A top is a path's highest saddle, and its barrier counts from the lowest minimum found before it, inside the film. A lowest value is among the few bonds that DFT repeated, and a typical one is a mean over about three near the potential's median. Energies over the free gas include the strain of making room in a cell of fixed volume, which a surface would spare, and which can outweigh the bonds' own energies in a dense film or for a large molecule. At a metal, Y usually ends among several cations, of which M is only one and needn't be the nearest, so a film's different bonds can give much the same products. In a silicate X may have no second Si, so that the reaction there cuts no bridge between two Si. These reactions missed our thin check against measurements: the lowest energies of reaction were about 1.1 eV (530%) too low, the measured ones lay between our lowest and typical ones, and one of three orders was wrong. In small molecules all four functionals put such tops about 0.2 eV (15%) under CCSD(T)'s, so their agreement doesn't bound the error. A typical value is also unsure by about 0.2 eV (11 to 27%), from the choice of bonds. In films with a metal, a harder search moved values by up to 0.4 eV (about half their size), and a large molecule's typical ones by far more."], "members": [{"member": "H₂", "note": "It's over 3 bonds.", "r²SCAN+rVV10": 1.59, "r²SCAN": 1.69, "rev-vdW-DF2": 1.56, "PBE0-D3(BJ)": 1.47}, {"member": "NH₃", "note": "It's over 3 bonds. M and X stay bonded at 1 of them.", "r²SCAN+rVV10": 1.18, "r²SCAN": 1.44, "rev-vdW-DF2": 1.19, "PBE0-D3(BJ)": 1.19}, {"member": "H₂O", "note": "It's over 3 bonds. M and X stay bonded at 1 of them.", "r²SCAN+rVV10": 0.4, "r²SCAN": 0.61, "rev-vdW-DF2": 0.45, "PBE0-D3(BJ)": 0.52}, {"member": "HF", "note": "It's over 3 bonds.", "r²SCAN+rVV10": 0.02, "r²SCAN": 0.19, "rev-vdW-DF2": 0.13, "PBE0-D3(BJ)": 0.22}, {"member": "HCl", "note": "It's over 3 bonds. M and X stay bonded at 2 of them.", "r²SCAN+rVV10": 1.16, "r²SCAN": 1.44, "rev-vdW-DF2": 1.18, "PBE0-D3(BJ)": 1.16}, {"member": "HBr", "note": "It's over 3 bonds. M and X stay bonded at 3 of them.", "r²SCAN+rVV10": 1.45, "r²SCAN": 1.81, "rev-vdW-DF2": 1.49, "PBE0-D3(BJ)": 1.41}], "agreement": {"margin": 0.1, "all methods": {"on_each_member's_sign": {"agree": 5, "disagree": 0, "too_close_to_tell": 1}, "on_each_pair's_order": {"agree": 13, "disagree": 1, "too_close_to_tell": 1}}, "r²SCAN against r²SCAN+rVV10": {"on_each_member's_sign": {"agree": 5, "disagree": 0, "too_close_to_tell": 1}, "on_each_pair's_order": {"agree": 13, "disagree": 1, "too_close_to_tell": 1}, "mean_difference": 0.23, "mean_absolute_difference_as_percent_of_the_mean_size": 23.8, "mean_absolute_difference_in_changes_between_members_as_percent_of_their_mean_size": 15.2}, "rev-vdW-DF2 against r²SCAN+rVV10": {"on_each_member's_sign": {"agree": 5, "disagree": 0, "too_close_to_tell": 1}, "on_each_pair's_order": {"agree": 13, "disagree": 0, "too_close_to_tell": 2}, "mean_difference": 0.0333, "mean_absolute_difference_as_percent_of_the_mean_size": 4.5, "mean_absolute_difference_in_changes_between_members_as_percent_of_their_mean_size": 7.6}, "PBE0-D3(BJ) against r²SCAN+rVV10": {"on_each_member's_sign": {"agree": 5, "disagree": 0, "too_close_to_tell": 1}, "on_each_pair's_order": {"agree": 13, "disagree": 0, "too_close_to_tell": 2}, "mean_difference": 0.0283, "mean_absolute_difference_as_percent_of_the_mean_size": 8.4, "mean_absolute_difference_in_changes_between_members_as_percent_of_their_mean_size": 19.0}}}]}